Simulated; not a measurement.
{"material": "amorphous Sn₆₃In₃₇ oxide", "nominal_atomic_percent": {"In": 13.14, "O": 64.48, "Sn": 22.38}, "how_its_cells_were_made": "The learned potential PET-MAD-S 1.6 cooled 6 melts of about 101 atoms (starting temperature 3400 to 4100 K) at 74 to 91 K/ps, with its pressure corrected to DFT's, to 45% of their starting temperature, and then to 300 K in a few ps. VASP, in r²SCAN+rVV10 without spin, then relaxed each glass's atoms and volume at 0 K. Springs kept the hot anions from pairing. So fast a quench leaves more disorder than a real glass has, and the composition may really crystallise or unmix.", "cell": "Number 5 of 6. One cell's values scatter about the glass's.", "atoms_in_the_cell": {"In": 14, "O": 67, "Sn": 23}, "structure": {"method": "A learned potential's quench, last relaxed in r²SCAN+rVV10 by our DFT code.", "cubic_cell_side_angstrom": 11.04, "positions_angstrom": {"In": [[10.17, 5.97, 2.77], [1.72, 4.05, 4.49], [2.41, 7.32, 3.39], [9.12, 0.1, 8.63], [8.31, 0.89, 3.68], [9.83, 0.19, 0.82], [5.9, 1.92, 8.5], [1.93, 5.4, 0.83], [0.98, 0.49, 3.84], [7.67, 6.37, 5.26], [4.85, 7.89, 0.56], [2.54, 4.44, 7.6], [5.31, 6.94, 8.11], [9.78, 3.25, 5.68]], "O": [[3.45, 4.71, 5.65], [4.02, 7.78, 9.67], [3.14, 1.04, 0.45], [6.45, 4.94, 4.19], [10.31, 1.12, 2.76], [5.31, 1.12, 2.23], [3.18, 8.57, 7.48], [2.1, 5.38, 2.92], [4.13, 2.73, 9.38], [3.08, 3.58, 0.57], [6.48, 8.19, 5.48], [9.19, 7.26, 0.37], [0.98, 1.2, 9.13], [1.4, 7.09, 5.34], [8.48, 9.17, 7.68], [2.2, 10.98, 6.19], [0.36, 9.71, 4.76], [9.8, 9.62, 10.09], [8.09, 2.38, 4.95], [0.65, 10.18, 0.97], [2.68, 0.1, 2.76], [10.44, 10.97, 7.08], [4.65, 6.99, 3.39], [5.28, 10.58, 5.41], [7.29, 0.54, 7.75], [4.14, 5.3, 8.73], [1.48, 6.22, 8.1], [6.67, 3.8, 9.23], [1.15, 7.24, 10.77], [9.18, 1.47, 10.21], [8.35, 6.81, 3.22], [4.1, 5.86, 0.69], [2.58, 2.37, 7.09], [0.42, 8.5, 7.41], [10.21, 2.48, 7.68], [4.41, 0.42, 8.06], [2.3, 9.77, 9.81], [9.08, 4.17, 9.85], [6.56, 5.75, 6.97], [9.44, 9.37, 1.98], [10.99, 4.85, 1.15], [1.62, 2.62, 2.87], [3.11, 8.45, 1.6], [0.64, 4.54, 6.28], [1.36, 3.89, 9.44], [6.5, 1.43, 10.54], [0.45, 1.97, 5.24], [6.16, 4.11, 0.78], [5.41, 2.45, 6.47], [6.21, 9.37, 2.49], [8.31, 10.29, 5.14], [3.72, 2.06, 4.49], [9.59, 7.4, 5.62], [8.78, 3.17, 1.61], [5.84, 9.01, 8.11], [0.38, 2.2, 0.33], [0.47, 7.49, 2.45], [9.01, 5.0, 6.55], [4.67, 10.03, 11.01], [7.93, 0.51, 1.71], [10.51, 4.18, 3.79], [9.55, 6.66, 8.48], [3.22, 8.97, 4.45], [4.46, 3.82, 2.98], [7.18, 9.18, 0.01], [6.46, 6.82, 1.28], [7.04, 6.7, 9.44]], "Sn": [[7.85, 8.19, 1.77], [10.85, 8.37, 0.8], [5.16, 8.85, 4.12], [4.73, 4.36, 10.41], [3.94, 1.01, 6.17], [9.88, 9.34, 6.04], [8.49, 8.1, 9.6], [2.34, 2.26, 10.2], [6.21, 11.0, 0.91], [8.03, 5.22, 8.37], [1.9, 8.95, 5.96], [7.71, 3.01, 11.02], [10.76, 3.05, 2.05], [3.55, 2.01, 2.35], [5.03, 3.7, 4.97], [10.62, 2.91, 9.6], [5.52, 5.41, 2.37], [1.88, 7.91, 9.02], [2.63, 10.22, 0.89], [4.18, 9.74, 8.97], [0.86, 1.32, 7.11], [10.95, 6.4, 6.8], [6.84, 9.96, 6.6]]}}, "density": {"method": "The volume that VASP's r²SCAN+rVV10 gave after the learned potential's quench.", "known_error": "It was 4% from the measured density (root mean square) in 45 oxide glasses and dense films.", "g_per_cm3": 6.68}, "thermal_conductivity": {"method": "Calculated by the harmonic theory of Allen and Feldman, in r²SCAN+rVV10 without spin, by our plane-wave PAW DFT code. That relaxed the cell's atoms again at its volume, to 0.003 eV/Å, and found its force constants by perturbation theory, at 500 eV and Γ. They were interpolated to 4×4×4 wavevectors, with the long-ranged forces of the Born charges. A mode's diffusivity sums its couplings to the others by the heat flux, and we gave that sum's delta function a Gaussian's standard deviation of 1 meV, which is four spacings of the lower half of the modes. The modes have Bose–Einstein statistics, and the structure is frozen at every temperature. Anharmonicity, the long free paths of sound waves, any electrons' heat and a film's interfaces are left out.", "known_error": "It usually reads low, and it failed its check on films. For about 55 bulk oxide glasses at room temperature, it gave a median 0.8 of the measured value, and 0.65 to 1.1 for eight in ten. About a quarter of those were measured as diffusivities, which we multiplied by our own heat capacities. For 19 oxide and nitride films the median was 0.8 too, but that range was 0.5 to 1.6, and it predicted the changes between one laboratory's films no better than assuming none. In–Zn and In–Ga–Zn oxides read 0.45 to 0.75, and no oxide of Hf or Zr could be checked. Other temperatures are nearly unchecked, and the cold values can be much lower still, as Si₃N₄'s was at 100 K.", "at_300_k_w_per_m_k": 0.774, "along_x_y_and_z_at_300_k_w_per_m_k": [0.798, 0.791, 0.734], "by_temperature_w_per_m_k": {"100 K": 0.415, "150 K": 0.556, "200 K": 0.655, "250 K": 0.725, "300 K": 0.774, "400 K": 0.834, "500 K": 0.867, "600 K": 0.886}}, "dielectric_response": {"method": "Perturbation theory in r²SCAN+rVV10 by our DFT code, on a shifted 2×2×2 mesh, with the ions' part from the harmonic modes at Γ. One soft mode can dominate that part in a cell.", "known_error": "These weren't themselves checked against measurements. In 356 oxide cells both constants were a median 2% above those of a method in VASP, whose static constant erred by about 25% against measured oxides. That one was 1.6 to 1.8 times too high for five of nine films with much La or Zr, and only 0.4 to 0.6 of the four highest measured constants, those of Nb₂O₅, SrTa₂O₆, LaLuO₃ and a bismuth borate.", "electronic_dielectric_constant": 4.32, "static_dielectric_constant": 16.5, "mean_born_charges_e": {"In": 3.36, "O": -2.1, "Sn": 4.06}}, "run_times": ["r²SCAN+rVV10 relaxation, perturbation theory with a field and Allen–Feldman sums in our DFT code (104 atoms): 658 s on 16 vCPUs (AMD EPYC)."]}